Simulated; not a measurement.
{"formula": "BaRhSn2", "space_group": "Cmcm", "property": "plasma frequency and Fermi velocity", "method": {"name": "r²SCAN", "program": "The DFT code and BoltzTraP2 26.3.1", "known_error": "In our tests on 28 metals, its plasma frequencies missed the measured ones by 13% in the median and were mostly too high, most of all in the magnets Fe and FeSn, at 1.7 and 2.6 times the measured."}, "notes": ["BoltzTraP2 interpolated the bands from 2889 irreducible k-points. The sums over the Fermi surface are at 300 K, without spin–orbit coupling. The plasma frequency is Drude's, unscreened. All electrons are taken to have one mean free path λ, which isn't calculated. Correlations that make electrons heavier are left out."], "values": {"plasma_frequency_eV": 3.96, "rms_fermi_velocity_1e5_m_per_s": 6.14, "resistivity_times_mean_free_path_1e-16_ohm_m2": 20.1, "lowest_plasma_frequency_eV": 2.93, "highest_plasma_frequency_eV": 4.68, "resistivity_times_mean_free_path_along_best_axis_1e-16_ohm_m2": 14.7, "resistivity_times_mean_free_path_along_worst_axis_1e-16_ohm_m2": 31.7}, "structure": {"cell": {"a": 4.402, "b": 12.691, "c": 7.693}, "sites": [["Ba", "4c", 0, 0.0513, 0.25], ["Rh", "4c", 0, 0.7818, 0.25], ["Sn", "8f", 0, 0.3313, 0.0528]], "relaxed_in": "r²SCAN", "starting_structure": "a calculated one from the Alexandria database"}, "ground_state": {"method": "r²SCAN", "program": "dft", "energy_above_hull_meV_per_atom": 0, "magnetic_order": "none"}, "notes_on_the_results": {"notes": ["The plasma frequency is 4.68 eV along a, 4.08 along c and 2.93 along b, with a root mean square of 3.96. On their own k-mesh, these sums have 0.43 states per eV and atom at the Fermi level.", "The resistivity times λ is 14.7 × 10⁻¹⁶ Ω m² along a, 20.2 along c and 31.7 along b, with a harmonic mean of 20.1."]}, "run_times": {"this_property": ["r²SCAN single point with band energies (8 atoms, 225 k-points, bands at 83 k-points): 33 s on 4 vCPUs (AMD EPYC).", "r²SCAN single point with band energies, 9 runs (8 atoms, 225 k-points): from 10 s (bands at 320 k-points) to 38 s (bands at 1,445 k-points) on 16 vCPUs, summing to 3.0 min.", "BoltzTraP2, band interpolation and Boltzmann transport, 5 runs (8 atoms, 5 bands): from 4 s (83 irreducible k-points) to 50 s (2,889 irreducible k-points) on 4 vCPUs (Intel Xeon), summing to 75 s.", "Together these used 55 vCPU-minutes."]}}